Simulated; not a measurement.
{"film": "amorphous In–Zn oxide (In:Zn = 1:5)", "defect": "one H in an oxygen vacancy", "method": "Plane-wave PAW DFT in VASP 6.6.1, with the potentials In_d, Ga_d_GW, Zn, O and H, at 450 eV, in a periodic amorphous cell of about 72 metal atoms, made self-consistent at the one k-point (¼, ¼, ¼). Each run begins with a rough one in PBEsol, which in a charged cell gives a BRMIX warning, as it starts from neutral atoms. Every run is a single point at a structure that r²SCAN relaxed in our DFT code, in a cell that a learned potential had quenched. A defect's structure is a minimum from a search about one site. It needn't be the lowest there, nor its charge the stable one. The cell has one defect for about 100 O, and a uniform background cancels any charge. Its O are matched to the perfect film's by the least movement, which also names any vacant site, and a distance from the defect is from the nearest of that site and its H. r²SCAN and LAK are meta-GGAs, and HSE06 is a screened hybrid. A quadrupole coupling, as NMR sees it, is C_Q = eQV_zz/h, where V_zz is the largest principal value in size of the electric field gradient at the nucleus, with the atoms at rest and no spin. η is that tensor's asymmetry, from 0 to 1, and near 1 the sign of C_Q means little. Q is 2.85783 for ²H, −25.58 for ¹⁷O, 772 for ¹¹⁵In, 107 for ⁷¹Ga and 122 for ⁶⁷Zn, in mb (Pyykkö, Mol. Phys. 116, 1328, 2018), the last good to 8%. The cores are frozen, so their polarisation is left out. The atoms described are any H, any hydroxyl's O, the nearest metal to any H on metal and, where electrons are trapped, the nearby metal or pair of metals whose spheres gain most s electrons in r²SCAN. Beside an H, those must also match the metals that hold the electrons in our DFT code. If that leaves no O or no metal, the most changed one is added, which is that within 4 Å whose 1s level the defect moves most, up or down. In, Ga and Zn count as bonded to O within 2.65, 2.35 and 2.5 Å, and to H within 2.45, 2.2 and 2.25, and H to O within 1.3.", "film's_making": "The film is modelled by 6 cubic, periodic and stoichiometric cells of 150 atoms, with no surface and no hydrogen of their own. A learned potential cooled each from a melt, at 30 K/ps from 1,900 to 700 K, at no pressure. Most compositions were cooled more slowly, but those like this one then tend to crystallise. 2 more of this film's cells were dropped for beginning to crystallise. r²SCAN relaxed the cells to zero pressure, though a cube keeps a shear stress of about 1 GPa, and aged them: it put a vacancy (neutral, and +2) or a proton at each O, or a hydride beside each metal atom, relaxed, undid that and relaxed again, and kept any form that was over 0.04 eV lower with no O–O or metal–metal bond. A wider search can still find lower ones. A sputtered or ALD film isn't made so, and its structure may differ.", "known_errors": "Against PySCF's r²SCAN with all electrons in 11 small molecules, the gradients at In, Ga and Zn were on average 10 to 12% too small with the usual potentials, and 2 to 4% with semicore ones, which free the next s and p shells. With either they were about 4% too small at O, and 3% too large at H. In four cells of amorphous InGaZnO₄, semicore potentials raised In's by 10%, Ga's by 9% and Zn's by 4%. No value here is corrected for that. In five defects' cells with the usual potentials, a cutoff of 600 eV or four k-points moved an element's in r²SCAN by under 1% on average. No larger cell was tried, and no second code has repeated a film.", "lab_check": "Against seven measured couplings of Zn, Ga and O in crystalline oxides and hydroxides, r²SCAN's median miss was 20%, which misses our bar of 15%, LAK's 20% and HSE06's 18%. r²SCAN's were 20 to 26% too small at three Ga, 43% at the one Zn, and up to 17% too large at three O. With semicore potentials, which we tried afterwards, its median miss was 18%. We found none at In or H, or in a film.", "series": "Quadrupole couplings: single H atoms in oxygen vacancies in amorphous In–Zn oxide (In:Zn = 1:5)", "cell": {"name": "cell 6, site 72", "atoms_with_no_defect": "In12 Zn60 O78", "side_Å": 12.22, "film's_density_g/cm³": 5.92}, "charge": "−1", "hydrogen_is": "H on metal", "metals_about_the_vacant_site_in_the_perfect_film": "In2Zn", "atoms_within_4_Å_of_the_defect_or_described_below,_by_their_numbers_in_this_cell,_xyz_in_Å": "the vacant site: -0.82 -1.27 0.51; H 149: 0.00 0.00 0.00; In 2: 0.49 -1.95 1.39; Zn 21: -2.28 -0.79 1.50; Zn 30: 0.23 1.12 1.46; In 5: 0.52 0.19 -1.78; In 8: -1.63 -2.56 -1.54; O 109: -0.76 1.83 -1.63; O 137: 1.65 -0.15 1.97; O 140: 2.46 0.40 -1.01; O 91: -2.02 1.14 1.38; O 144: -2.65 -0.74 -1.49; O 139: -0.13 -3.75 -0.60; Zn 31: -2.38 1.67 -0.49; O 90: 1.17 2.68 0.58; O 85: 0.25 -1.79 -2.39; Zn 62: -1.25 -4.32 0.90; Zn 70: 3.13 -0.59 0.57; O 78: 2.29 -2.33 0.22; O 127: -2.91 -3.68 -0.32; O 94: -2.30 -1.11 3.52; O 113: -2.43 -3.74 2.33; Zn 12: -0.10 3.46 -0.66; O 123: -4.32 -0.99 1.14; Zn 13: 2.56 2.33 -0.87; Zn 15: -1.35 -2.84 3.68; Zn 25: -3.96 -2.91 1.15; O 108: 0.63 -2.65 3.52; Zn 28: 1.80 -2.81 -1.63; O 93: -0.05 1.71 3.39; O 105: 0.64 0.90 -3.81", "about_this_form": ["In r²SCAN this form's highest filled level lies over the conduction edge or within 0.3 eV of it, so in a larger cell the band may take its electrons.", "Its H is bonded as at charge +1, and metals nearby trap the two further electrons. Except in Ga-rich films with no In, such forms nearly always lie over their site's form at +1 in HSE06, even with the Fermi level at the conduction edge."], "nuclei": [{"nucleus": "²H of atom 149", "is": "an H on metal", "neighbours_(and_how_many_O_each_metal_has)": "Zn at 1.85 Å (4 O), In at 1.87 Å (4 O), In at 2.45 Å (3 O); nearest O at 2.57 and 2.58 Å", "C_Q_MHz": {"r²SCAN": 0.047, "LAK": 0.048, "HSE06": 0.049}, "η": {"r²SCAN": 0.3, "LAK": 0.3, "HSE06": 0.32}}, {"nucleus": "¹⁷O of atom 109", "is": "the most changed O within 4 Å", "neighbours_(and_how_many_O_each_metal_has)": "Zn at 1.96 Å (5 O), Zn at 1.99 Å (4 O), Zn at 2.01 Å (4 O), In at 2.08 Å (4 O)", "from_the_defect_Å": 2.57, "in_the_perfect_film": "Zn at 2.00 Å (5 O), Zn at 2.01 Å (4 O), In at 2.03 Å (4 O), Zn at 2.08 Å (4 O)", "moved_from_there_Å": 0.3, "in_the_perfect_film_in_r²SCAN": {"C_Q_MHz": -2.44, "η": 0.1}, "C_Q_MHz": {"r²SCAN": 1.27, "LAK": 1.25, "HSE06": 1.26}, "η": {"r²SCAN": 0.21, "LAK": 0.03, "HSE06": 0.32}}, {"nucleus": "⁶⁷Zn of atom 30", "is": "the nearest metal to an H on metal", "neighbours": "O at 1.98, 2.02, 2.04 and 2.25 Å; H at 1.85 Å; nearest metal In at 3.09 Å", "from_the_defect_Å": 1.85, "in_the_perfect_film": "O at 1.96, 2.01, 2.05 and 2.19 Å; nearest metal Zn at 3.07 Å", "moved_from_there_Å": 0.14, "in_the_perfect_film_in_r²SCAN": {"C_Q_MHz": -14.6, "η": 0.75}, "C_Q_MHz": {"r²SCAN": 9.8, "LAK": 9.9, "HSE06": 9.9}, "η": {"r²SCAN": 0.16, "LAK": 0.17, "HSE06": 0.16}}, {"nucleus": "¹¹⁵In of atom 2", "is": "a metal with a share of the trapped electrons", "neighbours": "O at 2.18, 2.22 and 2.24 Å; H at 2.45 Å; nearest metal Zn at 2.98 Å", "from_the_defect_Å": 1.72, "in_the_perfect_film": "O at 2.09, 2.12, 2.16, 2.24, 2.35 and 2.44 Å; nearest metal Zn at 3.07 Å", "moved_from_there_Å": 0.48, "s_electrons_gained_in_r²SCAN": 0.18, "in_the_perfect_film_in_r²SCAN": {"C_Q_MHz": 156, "η": 0.84}, "C_Q_MHz": {"r²SCAN": -272, "LAK": -285, "HSE06": -296}, "η": {"r²SCAN": 0.44, "LAK": 0.42, "HSE06": 0.43}}], "other_atoms_within_4_Å": {"columns": "the atom (and its neighbours), its distance from the defect in Å, C_Q in MHz in the perfect film in r²SCAN, the same here in r²SCAN, LAK and HSE06, and η here in r²SCAN", "rows": ["Zn 21 (3 O, was 4 O) 1.82 12.4 -13.1 -12.9 -13.1 0.62", "In 5 (4 O and 1 H, was 4 O) 1.87 251 185 183 193 0.23", "In 8 (5 O, was 6 O) 2.56 177 251 248 263 0.47", "O 137 (InZn3) 2.58 3.53 -3.19 -3.02 -3.29 0.92", "O 140 (InZn3) 2.69 -3.51 -2.85 -2.74 -2.99 0.61", "O 91 (Zn4) 2.70 -2.09 -1.91 -1.82 -1.93 0.93", "O 144 (In2Zn, was In2Zn2) 2.76 1.90 2.28 2.15 -2.43 0.95", "O 139 (InZn3, was In2Zn2) 2.80 -2.14 2.24 2.15 2.26 0.47", "Zn 31 (4 O, was 5 O) 2.95 16.5 17.9 18.4 18.3 0.64", "O 90 (Zn4) 2.98 2.48 2.71 2.57 2.75 0.28", "O 85 (In2Zn2) 3.00 -2.22 2.22 2.14 2.28 0.73", "Zn 62 (4 O) 3.10 36.1 34.5 35.3 35.1 0.32", "Zn 70 (4 O) 3.23 -25.0 -21.9 -22.1 -22.7 0.72", "O 78 (InZn3) 3.27 1.02 1.54 1.54 1.54 0.42", "O 127 (InZn3) 3.30 2.58 2.72 2.58 2.79 0.21", "O 94 (InZn3) 3.35 -2.21 -2.59 -2.45 -2.75 0.18", "O 113 (Zn4) 3.46 -2.52 -2.70 -2.61 -2.82 0.54", "Zn 12 (4 O) 3.52 30.8 25.1 25.6 25.5 0.63", "O 123 (InZn3) 3.57 -2.93 -3.23 -3.07 -3.27 0.41", "Zn 13 (4 O) 3.57 12.4 12.5 12.8 12.8 0.59", "Zn 15 (4 O) 3.58 8.1 8.9 9.0 9.2 0.59", "Zn 25 (4 O) 3.60 16.5 16.9 17.3 17.3 0.84", "O 108 (In2Zn2) 3.61 4.50 -3.39 -3.20 -3.56 0.95", "Zn 28 (5 O, was 4 O) 3.71 -12.5 -12.0 -12.2 -12.4 0.72", "O 93 (Zn4) 3.80 0.96 0.97 0.91 1.00 0.50", "O 105 (InZn3) 3.97 2.52 2.48 2.33 2.59 0.62"]}, "run_times": ["r²SCAN ground state, with core levels and field gradients, in VASP, 2 runs (150 atoms): 516 to 695 s each on 16 vCPUs (AMD EPYC).", "LAK ground state, with core levels and field gradients, in VASP (150 atoms): 406 s on 16 vCPUs (AMD EPYC).", "HSE06 ground state, with core levels and field gradients, in VASP (150 atoms): 2,979 s on 16 vCPUs (AMD EPYC)."]}